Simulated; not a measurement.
{"formula": "K3HBr2", "space_group": "P-3m1", "property": "relaxed structure and formation energy", "method": {"name": "r²SCAN+rVV10", "program": "dft"}, "notes": ["A learned potential took the relaxation's first steps, and DFT finished it. No distortion of lower symmetry was looked for, except any that an order of spins or orbitals brings, so the crystal may be unstable against one.", "The hull is built from a list of measured and predicted phases of these elements, in the same method. Most of those were relaxed by a learned potential and then loosely by DFT, which in a few left the potential's cell as it was.", "A label such as K1 counts that element's sites, in the structure's order.", "The formation energy is relative to bcc K, H₂ molecules and solid Br₂.", "Our list of phases has no other structure of this formula, so none was compared.", "The gap in r²SCAN+rVV10 is typically 20 to 30% too narrow, by our tests."], "values": {"formation_energy_eV_per_atom": -1.398, "energy_above_hull_meV_per_atom": 24, "cohesive_energy_eV_per_atom": 2.74, "band_gap_eV": 4.0, "gap_is_direct": false, "least_direct_gap_eV": 4.43, "density_g_per_cm3": 2.48, "volume_Å3_per_atom": 30.98, "magnetic_order": "none", "dimensions_of_bonding": 3, "is_polar": false, "nearest_neighbours_Å": {"K–H": 2.97, "K–Br": 3.23}, "neighbours": {"K1": "6 Br at 3.23 Å [KBr₆ octahedron, angles 87 to 93°]", "K2": "3 H at 2.97 Å and 3 Br at 3.23 Å [KH₃Br₃ octahedron, uneven bonds, angles 86 to 96°]", "H": "6 K at 2.97 Å", "Br": "6 K at 3.23 Å"}, "shortest_distances_of_other_pairs_Å": {"K–K": 3.97}, "lowest_mixture_of_other_formulas": [{"formula": "KBr", "space_group": "Fm-3m", "share_of_atoms": 0.667, "formation_energy_eV_per_atom": -1.979, "structure_is_from": "the Materials Project"}, {"formula": "KH", "space_group": "Fm-3m", "share_of_atoms": 0.333, "formation_energy_eV_per_atom": -0.309, "structure_is_from": "the Materials Project"}], "energy_above_that_mixture_meV_per_atom": 24}, "structure": {"cell": {"a": 4.429, "c": 10.943}, "sites": [["K", "1a", 0, 0, 0], ["K", "2d", "1/3", "2/3", 0.3615], ["H", "1b", 0, 0, 0.5], ["Br", "2d", "1/3", "2/3", 0.8194]], "relaxed_in": "r²SCAN+rVV10", "before_relaxation": {"source": "a calculated one from the Open Quantum Materials Database", "space_group": "P-3m1", "cell": {"a": 4.495, "c": 11.105}, "sites": [["K", "1a", 0, 0, 0], ["K", "2d", "1/3", "2/3", 0.3623], ["H", "1b", 0, 0, 0.5], ["Br", "2d", "1/3", "2/3", 0.8185]]}}, "notes_on_the_results": {"notes": ["The relaxed crystal is itself among the listed phases, one from OQMD.", "No moments survive from a start with parallel spins.", "The band gap is indirect, from H to A. The least direct gap lies at A."], "on_the_method": {"known_error": "On compounds with a large volume per atom in our tests, it missed measured formation enthalpies by 0.06 eV per atom and volumes by 1.7% on average. Its competing phases and elements may have used any of our builds. Put on one zero, their energies agreed within 0.13 meV per atom in nine of ten, but about one magnetic run in fifty ended in another state."}}, "run_times": {"relaxation_and_ground_state": ["The learned potential PET-MAD, first guess at the structure, which DFT may not use (6 atoms): 10 s on 4 vCPUs (AMD EPYC).", "r²SCAN+rVV10 single point (6 atoms, 50 k-points, spin-polarised): 8 s on 4 vCPUs (Intel Xeon).", "r²SCAN+rVV10 relaxation (6 atoms, 50 k-points, 6 steps): 10 s on 4 vCPUs (Intel Xeon).", "r²SCAN+rVV10 relaxation (6 atoms, 243 k-points, 2 steps): 6 s on 16 vCPUs (Intel Xeon).", "r²SCAN+rVV10 single point with band energies, 2 runs (6 atoms, 75 k-points): 9 s (bands at 24 k-points) and 15 s (bands at 59 k-points) on 4 vCPUs (Intel Xeon).", "Together these used 5.1 vCPU-minutes."]}}